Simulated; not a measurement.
{"formula": "CaEuH2Br2", "space_group": "P4mm", "property": "magnetic ground state among collinear orders", "method": {"name": "r²SCAN", "program": "dft", "known_error": "On compounds whose moments are Eu's in our tests, it told rightly whether a magnet has a net moment or is an antiferromagnet in 40 of 65, gave a net moment to 25 of the 51 antiferromagnets, and gave moments to all 6 that have no magnetic order. Its competing phases and elements may have used any of our builds. Put on one zero, their energies agreed within 0.13 meV per atom in nine of ten, but about one magnetic run in fifty ended in another state."}, "notes": ["The moments are spins alone, and a site's is that within a sphere whose radius is about 0.4 of its atom's shortest bond.", "r²SCAN can make the volume of a compound of divalent Eu 5% too small.", "r²SCAN puts europium's filled 4f states too high, so the real gap may be much wider than r²SCAN's."], "caution": "Some of these results are doubtful; see the notes after them.", "values": {"magnetic_order": "ferromagnetic", "kind_of_order_is_decided_in_this_method": false, "net_moment_μB_per_formula_unit": 7.0, "magnetisation_T": 0.67, "site_moments_μB": {"Eu": 6.7}, "list_of_orders": [{"order": "parallel spins", "energy_meV_per_magnetic_atom": 0}, {"order": "spins opposed in none of the Eu–Eu pairs at 3.98 Å, none at 5.63 Å and all at 7.71 Å", "energy_meV_per_magnetic_atom": 0.4}, {"order": "spins opposed in half of the Eu–Eu pairs at 3.98 Å, all at 5.63 Å and none at 7.71 Å", "energy_meV_per_magnetic_atom": 2.5}, {"order": "spins opposed in half of the Eu–Eu pairs at 3.98 Å, all at 5.63 Å and all at 7.71 Å", "energy_meV_per_magnetic_atom": 2.7}]}, "structure": {"cell": {"a": 3.98, "c": 7.706}, "sites": [["Ca", "1a", 0, 0, 0], ["Eu", "1b", 0.5, 0.5, 0.3433], ["H", "2c", 0.5, 0, 0.1653], ["Br", "1a", 0, 0, 0.5108], ["Br", "1b", 0.5, 0.5, 0.8386]], "relaxed_in": "r²SCAN", "starting_structure": "a calculated one from the Open Quantum Materials Database"}, "ground_state": {"method": "r²SCAN", "program": "dft", "energy_above_hull_meV_per_atom": 11}, "notes_on_the_results": {"notes": ["By their coarse meshes of k-points, the list's energies can be several meV off.", "The magnetic order is undecided, since the lowest states are too close to rank with confidence. One of them has opposed spins and no net moment, and the values are for another. The pairs that Br bridges at over 140° are Eu–Br–Eu at 7.71 Å (180°).", "This is the lowest state found from seven collinear starts. The list's distances and energies, per Eu, are from rougher runs with fewer k-points, on the structure relaxed from parallel spins. With the full k-points, and relaxed only where that promised a gain, the best other state lies 0.4 meV per Eu higher. In the rougher runs, an opposed order at +3.2 meV per Eu has a gap in r²SCAN that is 0.12 eV wider than parallel spins'. The list leaves out further states, from +3.2 up."]}}